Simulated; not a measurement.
{"formula": "RbPaS3", "space_group": "Pm-3m", "property": "doping limits", "method": {"name": "r²SCAN+rVV10 supercells of the charged native defects, at one k-point, corrected for their size, and set against HSE06's band edges", "program": "VASP 6.6.1, with our DFT code for the band edges and the permittivity, and pydefect 0.10.1 for the correction", "known_error": "Where two crystals' limits differed by 0.75 eV or more, the one with the lower value had reached the higher measured carrier density in 26 of 26 p-type pairs, mostly against three oxides, and 36 of 47 n-type ones, and in wide gaps the limits can be too hopeful by 0.7 eV or more."}, "notes": ["A limit is the Fermi level at which the first of these native defects costs nothing, and says nothing of whether a dopant dissolves or is shallow.", "The remaining notes are on the crystal's structure and ground state.", "Few compounds of Pa have been made, so a missing competing phase is likelier than usual.", "The gap in r²SCAN+rVV10 is typically 20 to 30% too narrow, by our tests.", "With spin–orbit coupling a gap in r²SCAN+rVV10 is usually too narrow, so it needn't be nearer the real one than the gap without."], "caution": "Some of these results are doubtful; see the notes after them.", "values": {"host_band_gap_eV": 2.12, "p_type_limit_above_valence_band_eV": -0.17, "n_type_limit_below_conduction_band_eV": -0.14, "growth_for_these_limits": "the best for each doping", "are_only_lower_bounds": true}, "structure": {"cell": {"a": 5.238}, "sites": [["Rb", "1a", 0, 0, 0], ["Pa", "1b", 0.5, 0.5, 0.5], ["S", "3c", 0, 0.5, 0.5]], "relaxed_in": "r²SCAN+rVV10", "starting_structure": "a calculated one from the Open Quantum Materials Database"}, "ground_state": {"method": "r²SCAN+rVV10", "program": "our DFT code", "energy_above_hull_meV_per_atom": 0, "magnetic_order": "none"}, "notes_on_the_results": {"notes": ["The limits are from vacancies of Rb, Pa and S; interstitial Rb, Pa and S; the antisites S on Rb, S on Pa, Rb on S, Pa on S and Pa on Rb. Net charges are in brackets, with any spin. With its electrons paired, each is taken at its usual charges, or, if it has none, at growing charges of both signs, up to one that is too great for it, and beyond 4 only as far as its ions' full charges lead. Unpaired electrons are tried where one of those states has a level for them. A listed state needn't be the defect's stable one anywhere in the gap, and at a high charge may include carriers that the host traps beside it. The supercell has 50 atoms, and its images lie 11.7 Å apart. There, at one mean-value k-point, away from Γ, VASP relaxed 80 defect structures with PBEsol, and then, with r²SCAN+rVV10, each defect's best at each charge that it held. A relaxation stops, often at its first step in the second functional, once it is predicted to gain under 4 meV more in the first or 8 meV in the second, and that gain is counted. One that runs out of steps may have up to 50 meV left. The size correction (after Kumagai and Oba) uses a static permittivity of 26.", "Aligned by the mean electrostatic potential, HSE06's valence-band top lies 0.27 eV below r²SCAN+rVV10's, and its conduction-band bottom 0.33 eV above r²SCAN+rVV10's, whose gap is 1.52 eV with the supercell's settings. These values leave out spin–orbit coupling, which narrows the ground state's gap by 0.28 eV. The chemical potentials are bounded by the crystal's competing phases, calculated in our DFT code with r²SCAN+rVV10 at 0 K. Any lower form of its own formula is ignored.", "p-type limit: −0.17 eV, counted from the valence-band top into the gap, and so inside the band. Only with the Fermi level there would Pa on Rb (4+) cost nothing. By HSE06's edges that is too near the edge to tell whether p-type doping is hindered. This is in the growth that favours p-type doping most, with chemical potentials, counted from the elements at 0 K, of −2.29 eV for Rb, −6.29 eV for Pa and −0.15 eV for S, in equilibrium with solid Rb₃PaS₈ (structure by analogy) and solid Rb₃PaS₄ (structure by analogy). The limit depends on how stable solid Rb₃PaS₈ and solid Rb₃PaS₄ really are, for which only a predicted structure was used.", "In that growth, with the Fermi level at the valence-band top, the formation energies, in the order in which the donors would pin it, are 0.69 eV for Pa on Rb (4+), 0.55 eV for the S vacancy (2+), 1.43 eV for interstitial Pa (5+), 1.04 eV for Pa on Rb (3+, spin 1/2), 1.72 eV for interstitial Pa (4+, spin 1/2), 3.42 eV for Pa on S (7+), 1.59 eV for Rb on S (3+), 3.37 eV for Pa on S (6+, spin 1/2), 3.76 eV for Pa on S (5+, spin 1), 1.02 eV for interstitial Rb (+), 4.72 eV for Pa on S (4+, spin 1/2), 2.60 eV for Rb on S (2+, spin 1/2), 1.67 eV for the S vacancy (+, spin 1/2), 1.84 eV for S on Rb (+), 6.64 eV for Pa on S (3+, spin 1), 3.83 eV for Rb on S (+, spin 1), 7.72 eV for Pa on S (2+, spin 1/2) and 9.16 eV for Pa on S (+, spin 1). Where a defect costs more at a greater charge, by these energies it never takes that charge with the Fermi level in the gap. Pa on Rb (4+) has 8 S at 2.84 to 2.91 Å, where Rb had 12 S at 3.70 Å (of which 4 S are now 4.71 to 4.74 Å away), and lies 1.1 Å off the site, and 4 S atoms have moved 1.0 Å towards the defect's site.", "n-type limit: −0.14 eV, counted from the conduction-band bottom into the gap, and so inside the band. Only with the Fermi level there would the Pa vacancy (5−) cost nothing. By HSE06's edges that is too near the edge to tell whether n-type doping is hindered. This is in the growth that favours n-type doping most, with chemical potentials, counted from the elements at 0 K, of −1.69 eV for Rb, −2.99 eV for Pa and −1.45 eV for S, in equilibrium with solid RbPa₂S₅ from OQMD and solid Rb₂Pa₂S₅ from Alexandria. The limit depends on how stable solid RbPa₂S₅ and solid Rb₂Pa₂S₅ really are, for which only a predicted structure was used.", "In that growth, with the Fermi level at the conduction-band bottom, the formation energies, in the order in which the acceptors would pin it, are 0.69 eV for the Pa vacancy (5−), 0.54 eV for interstitial S (2−), 2.12 eV for S on Pa (5−), 1.43 eV for S on Rb (3−), 3.50 eV for S on Pa (4−, spin 1/2), 0.97 eV for the Rb vacancy (−), 1.35 eV for interstitial S (−, spin 1/2), 4.12 eV for S on Pa (3−), 2.41 eV for S on Rb (−), 5.40 eV for S on Pa (2−, spin 1/2), 6.27 eV for Pa on S (−) and 6.43 eV for S on Pa (−). Around the Pa vacancy (5−), its 6 nearest S (at first 2.62 Å away) move about 0.1 Å outwards.", "S on Rb (3+), S on Rb (2+) and S on Pa (+) are left out, since each doesn't hold that charge here, and takes electrons from the valence band or from distant atoms. The S vacancy (2−), the S vacancy (−), S on Rb (2−), S on Pa (7−), S on Pa (6−), Rb on S (−), Rb on S (3−), Rb on S (2−), Pa on S (3−) and Pa on S (2−) are left out, since each doesn't hold that charge here, and gives electrons to the conduction band or to distant atoms. Whether a defect holds a charge was tested only in PBEsol or r²SCAN, so a state that is left out might be held with the Fermi level between r²SCAN's band edge and HSE06's. Both limits lie beyond r²SCAN's own band edges, so such a state could pin the Fermi level sooner.", "A self-trapped electron in the perfect crystal, which isn't counted here, costs nothing with the Fermi level 0.21 eV below the conduction-band bottom, so by this method it pins the Fermi level there first."]}, "run_times": {"this_property": ["Our DFT code, r²SCAN single point, 2 runs (5 atoms): 4 s (54 k-points) and 6 s (256 k-points) on 4 vCPUs (AMD EPYC).", "Our DFT code, r²SCAN single point with band energies, 3 runs (5 atoms): from 4 s (54 k-points, bands at 9 k-points) to 6 s (128 k-points, bands at 4 k-points) on 4 vCPUs, summing to 16 s.", "Our DFT code, HSE06 single point (5 atoms, 54 k-points): 8 s on 16 vCPUs (Intel Xeon).", "Our DFT code, r²SCAN DFPT Γ-point phonons, permittivity and Born charges with their ground state (5 atoms, 5×5×5 k-mesh, 6×6×6 k-mesh for the field's response in a reduced basis, 10×10×10 k-mesh for the sum of the electric susceptibility): 2.3 min on 4 vCPUs (Intel Xeon).", "pydefect, finite-size charge corrections, 118 runs: 1 to 4 s each on 4 vCPUs, summing to 4.2 min.", "Its runs, timed or not, include those on the perfect crystal, and any on an element, but not those behind its hull of competing phases."]}}